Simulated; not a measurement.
{"formula": "ThP2", "space_group": "Pnma", "property": "optical response and colour of a metal", "method": {"name": "r²SCAN", "program": "dft", "known_error": "In our tests on 21 metals, its reflectance near 633 nm missed the measured one by 4 percentage points in the median, but by 19 to 28 in copper, TiN and AuAl₂, and in an earlier test by 38 in VN."}, "notes": ["The spectrum is that of independent particles, without local fields or spin–orbit coupling. The free electrons' damping isn't calculated, but taken as 0.1 eV. The transitions between bands are smeared by 0.1 eV, and their lifetimes, which would smooth peaks and dips, are left out.", "A reflectance is a flat surface's at normal incidence, and the colour is that of its mirror reflection in daylight. They and ε are means over polarisations. The film is free-standing and has that mean ε, and the sunlight is AM1.5G. The sphere is far smaller than the wavelength, and a value for a range is a mean over photon energy.", "The remaining notes are on the crystal's structure and ground state.", "A real form can lie above another if it is made at high pressure or temperature. DFT can also misrank two forms, as r²SCAN puts rutile above anatase, and hcp Co above bcc."], "caution": "Some of these results are doubtful; see the notes after them.", "values": {"unscreened_plasma_energy_of_free_electrons_eV": null, "polarisation_of_plasmon_and_onset": "none, as they are those of the mean ε", "lowest_plasmon_eV": null, "interband_onset_eV": null, "reflectance_percent": {"450 nm": 53, "550 nm": 49, "633 nm": 47, "650 nm": 46}, "permittivity_at_633_nm": {"ε1": 22, "ε2": 13}, "interband_ε2": {"0.5 eV": 14, "0.75 eV": 9.1, "1 eV": 8.7, "1.25 eV": 11, "1.5 eV": 12, "2 eV": 15, "3 eV": 20, "5 eV": 9.2}, "colour_CIELAB": {"L*": 75, "a*": 0, "b*": -4, "C*": 4}, "sunlight_absorbed_by_an_opaque_piece_percent": 54, "daylight_through_a_10_nm_film_percent": 20, "width_of_hyperbolic_range_eV": 0.0, "absorption_of_a_small_sphere_in_water_um2_per_um3": {"400 to 700 nm": 7.1, "700 to 1350 nm": 2.3}, "mean_interband_ε2_from_800_to_2500_nm": 11}, "structure": {"cell": {"a": 7.246, "b": 3.868, "c": 9.422}, "sites": [["Th", "4c", 0.2007, 0.25, 0.1533], ["P", "4c", 0.0825, 0.25, 0.4612], ["P", "4c", 0.1035, 0.25, 0.8396]], "relaxed_in": "r²SCAN", "starting_structure": "a calculated one from the Materials Project"}, "ground_state": {"method": "r²SCAN", "program": "dft", "energy_above_hull_meV_per_atom": 29, "magnetic_order": "none"}, "notes_on_the_results": {"notes": ["In this method it is a semimetal, whose few free carriers depend on how the Fermi level is smeared. Their plasma energy comes out about 1.1 eV (1.3 along a, 1.2 along b and 0.8 along c), which is too rough to count as a value, and the plasmon gets none either.", "Up to 8 eV, the mean ε₂ of the transitions between bands has a local peak of 24 at 2.6 eV. It is already over 1 at 0.3 eV, the lowest energy that is looked at, so no onset is given.", "At 633 nm, depending on the polarisation, it reflects 49% along a, 50% along b and 41% along c, a contrast of 9 points.", "The absorption of a small sphere of it in water has no strong, clear peak between 0.5 and 5 eV, but rises to 53 μm² per μm³ by 5 eV. The sphere's plasmon needs ε₁ near −3.5 and a small ε₂.", "From 4.98 eV to 5.91 eV, ε₁ is negative for one polarisation and positive for another, and that is the widest of several such stretches. But to count as hyperbolic it has to be larger in size than ε₂ in both, and no such range is 0.05 eV wide. Within that stretch it comes nearest at 5.52 eV, where ε is 1.9 + 9.9i along a, −1.9 + 8.7i along b and 0.55 + 9.6i along c.", "The remaining notes are on the crystal's structure and ground state.", "Another structure of this formula, one built by analogy with a form of UP₂, in space group I4mm, lies 16 meV per atom below the crystal."]}, "run_times": {"this_property": ["r²SCAN single point with independent-particle optics (12 atoms, 240 k-points, 123 empty bands): 42 min on 4 vCPUs (AMD EPYC)."]}}